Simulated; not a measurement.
{"formula": "Cs2LiAlAs2", "space_group": "Ibam", "property": "effective masses", "method": {"name": "r²SCAN+rVV10 without spin–orbit coupling or phonons, as the bare bands' conductivity masses, averaged over each edge's carriers at 300 K", "program": "The DFT code and BoltzTraP2 26.3.1", "known_error": "In our tests against HSE06 with spin–orbit coupling, r²SCAN's mean masses were 8% off for the electrons of 12 semiconductors and 13% off for the holes of nine, which were mostly too light."}, "notes": ["A carrier's mass is the harmonic mean over directions.", "The distance to the next band is the least at one k-point, among the states within 0.1 eV of the edge.", "Values are capped at 50 mₑ. A heavier mass is only rough, and the interpolation's noise can make it far too light.", "Coordinates of k are in the reciprocal axes of the conventional cell.", "The remaining notes are on the crystal's structure and ground state.", "The gap in r²SCAN+rVV10 is typically 20 to 30% too narrow, by our tests."], "caution": "The crystal's structure or ground state is in some doubt; see the notes after the results.", "structure": {"cell": {"a": 6.459, "b": 16.613, "c": 6.363}, "sites": [["Cs", "8j", 0.2253, 0.1754, 0], ["Li", "4a", 0, 0, 0.25], ["Al", "4b", 0.5, 0, 0.25], ["As", "8j", 0.2211, 0.4198, 0]], "relaxed_in": "r²SCAN+rVV10", "starting_structure": "a calculated one, made by putting other elements into a structure from the Materials Project or the Crystallography Open Database and relaxing it with the learned potential PET-OMat"}, "values": {"electron_mass_mₑ": 0.69, "electron_masses_by_direction_mₑ": {"along a": 0.49, "along c": 0.51, "along b": 3.0}, "electron_density_of_states_mass_mₑ": 0.85, "effective_density_of_conduction_states_at_300_K_per_cm3": 2e+19, "conduction_bottom_at": "Γ", "distance_to_the_next_conduction_band_eV": 0.42, "hole_mass_mₑ": 2.4, "hole_masses_by_direction_mₑ": {"along a": 1.4, "along c": 1.8, "along b": "over 50"}, "hole_density_of_states_mass_mₑ": 5.3, "effective_density_of_valence_states_at_300_K_per_cm3": 3.1e+20, "valence_top_at": "near k = (0.57, 0, 0)", "distance_to_the_next_valence_band_eV": 0.25}, "ground_state": {"method": "r²SCAN+rVV10", "program": "dft", "energy_above_hull_meV_per_atom": 0, "magnetic_order": "none"}, "notes_on_the_results": {"notes": ["Holes, whose edge lies at a point near k = (0.57, 0, 0): 1.45 mₑ along a, 1.80 along c and 270 along b, with a harmonic mean of 2.41. Their density-of-states mass, with all bands and valleys, is 5.30 mₑ. At the edge's own wavevector, the next band lies 0.50 eV lower. Among the states within 0.1 eV of the edge, that vertical distance falls to about 0.25 eV.", "The remaining notes are on the crystal's structure and ground state.", "The crystal's strongest bonds, judged by their lengths, formed layers before its relaxation, and now form a three-dimensional network."]}, "run_times": {"this_property": ["r²SCAN+rVV10 single point with band energies, 6 runs (12 atoms, 32 k-points): from 7 s (bands at 32 k-points) to 17 s (bands at 320 k-points) on 16 vCPUs, summing to 78 s.", "BoltzTraP2, band interpolation and Boltzmann transport (12 atoms, 5 bands, 606 irreducible k-points): 13 s on 4 vCPUs (AMD EPYC).", "Together these used 22 vCPU-minutes."]}}